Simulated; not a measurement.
{"formula": "TbPdSn", "space_group": "Pnma", "property": "electron–phonon coupling and superconductivity", "method": {"name": "Harmonic phonons and their coupling to the electrons by linear response in r²SCAN, without spin–orbit coupling, and then the isotropic Eliashberg equations, with an assumed μ* of 0.13, the conventional value (arXiv:cond-mat/9604124), which we take at the phonons' root mean square energy", "program": "our DFT code", "known_error": "In our tests on 39 superconductors it gave 0.3 to 5.5 times the measured transition temperature, and typically 1.3 times, on 20 its λ was typically 1.5 times the value inferred from experiment, and a few metals that hardly superconduct, or don't, got transitions of up to 12 K, but no crystal in those tests has 4f moments."}, "notes": ["The mesh of phonons stands for a supercell 12 Å wide. The electrons' smearing of 0.4 eV, with which the phonons were calculated, can hide a weak charge-density wave. For the sums over the Fermi surface, the phonons and their coupling were interpolated onto a much denser mesh.", "With an eighth of the points on the mesh for the Fermi surface, λ comes out within 1%, and the transition within 0.1 K. The full mesh's density of states is within 3% of the converged one. The phonons' own mesh wasn't refined. At q = (0, 0, 0.5), q = (0, 0.5, 0.5), q = (0.5, 0, 0.5) and q = (0.5, 0.5, 0.5) in the reciprocal axes of the cell that is given, where a distortion would double the primitive cell, the phonons are merely interpolated, so an instability there could be missed.", "The 4f moments of Tb, which would break the pairs and could remove any transition, are left out.", "Our own script gets the gap at 0 K, which is Δ and not 2Δ, from the isotropic transition by Mitrović's fit, the coherence length from that gap, and the penetration depth from λ and the plasma energy, as means over directions for a crystal without defects.", "The remaining notes are on the crystal's structure and ground state.", "A real form can lie above another if it is made at high pressure or temperature. DFT can also misrank two forms, as r²SCAN puts rutile above anatase, and hcp Co above bcc.", "Tb is calculated as trivalent, with its 4f electrons held in the core, so their moment and levels are left out. Its PAW file is pslibrary's, regenerated with an added f projector that was set by agreement with VASP.", "The ground state's values with spin–orbit coupling are our DFT code's without it, plus the changes that VASP finds in r²SCAN, since our DFT code can't add it with our PAW files that hold 4f electrons in the core."], "caution": "Some of these results are doubtful; see the notes after them.", "values": {"electron_phonon_coupling_lambda": 0.47, "lambda_by_the_element_that_moves": {"Tb": 0.19, "Pd": 0.15, "Sn": 0.13}, "three_lowest_branches_share_of_lambda_percent": 18, "most_strongly_coupled_share_of_the_zone_that_gives_half_of_lambda_percent": 45, "superconducting_temperature_without_4f_moments_K": 0.5, "superconducting_temperature_at_other_mu_star_without_4f_moments_K": {"0.10": 0.93, "0.16": 0.23}, "superconducting_temperature_anisotropic_without_4f_moments_K": 0.54, "superconducting_temperature_by_mcmillans_formula_without_4f_moments_K": 0.56, "superconducting_temperature_by_allen_and_dynes_formula_without_4f_moments_K": 0.57, "superconducting_gap_without_4f_moments_meV": 0.076, "london_penetration_depth_without_4f_moments_nm": 64, "coherence_length_without_4f_moments_nm": 970, "sommerfeld_coefficient_with_phonon_enhancement_mJ_per_K2_per_mol_of_formula_units": 4.6, "states_of_both_spins_at_fermi_level_per_eV_per_atom": 0.44, "plasma_energy_eV": 3.8, "root_mean_square_fermi_speed_1e6_m_per_s": 0.52, "coupling_weighted_logarithmic_mean_phonon_energy_meV": 9.5, "coupling_weighted_root_mean_square_phonon_energy_meV": 11, "lambda_times_mean_square_phonon_energy_meV2": 56, "phonon_energy_below_which_half_of_lambda_lies_meV": 9.4, "highest_phonon_energy_meV": 24}, "structure": {"cell": {"a": 7.237, "b": 4.624, "c": 7.926}, "sites": [["Tb", "4c", 0.0097, 0.25, 0.2069], ["Pd", "4c", 0.2975, 0.25, 0.9166], ["Sn", "4c", 0.195, 0.25, 0.588]], "relaxed_in": "r²SCAN", "starting_structure": "a calculated one from the Materials Project"}, "ground_state": {"method": "r²SCAN", "program": "our DFT code", "energy_above_hull_meV_per_atom": 7, "magnetic_order_without_4f_moments": "none"}, "notes_on_the_results": {"notes": ["The anisotropic transition temperature is from equations that let the gap vary over the Fermi surface, and follow the density of states away from the Fermi level. At a quarter of that temperature, the middle 90% of the states at the Fermi level have gaps of 0.062 to 0.101 meV, a spread of 49% of their mean. With a transition under 1 K, that spread is unsure, and isn't among the values.", "The remaining notes are on the crystal's structure and ground state.", "The crystal lies 7 meV per atom above another structure of this formula, one built by analogy with a form of TbPtSn, in space group P-62m."]}, "run_times": {"this_property": ["Our DFT code, r²SCAN single point, 2 runs (12 atoms): 14 s (54 k-points) and 48 s (320 k-points) on 4 vCPUs (Intel Xeon).", "Our DFT code, r²SCAN relaxation (12 atoms, 144 k-points, 3 steps): 13 s on 16 vCPUs (Intel Xeon).", "Our DFT code, r²SCAN DFPT electron–phonon coupling with its ground state, Boltzmann resistivity and Eliashberg equations (12 atoms, 216 k-points, 8-point q-mesh, 4,096-point fine k- and q-mesh): 84 min on 60 vCPUs (Intel Xeon).", "Together these used 84 vCPU-hours."]}}